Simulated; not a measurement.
{"property": "core-level binding energies and their shifts (XPS)", "molecule": "AsH3", "molecule_name": "arsine", "structure_from": "One conformer of a single free molecule, which r²SCAN+rVV10 in our DFT code relaxed from the learned potential OrbMol's. Some such vapours are largely dimers, and some of these compounds may never have been made.", "series": ["Core levels of the hydrides of Ge, As, Se and Br, as free molecules, changing the element", "Core levels of the hydrides of group 15, as free molecules, changing the element", "Core levels of compounds of As, as free molecules, changing the ligands", "Core levels of the compounds MH3, as free molecules, changing the central atom M"], "definition": "A binding energy is the energy that takes one electron out of that atom's core shell, with the other electrons relaxed and the nuclei held, as in the main line of an X-ray photoelectron spectrum (XPS). It counts from the vacuum level. A shift is this line less the other, so that a positive one is a higher binding energy. Its initial-state part is the change in the depth of the shell's Kohn–Sham level without a hole, and its final-state part is the rest, which is negative where the hole is better screened. Satellites, multiplets and vibrations are left out.", "method": "Plane-wave PAW DFT in VASP 6.6.1, in r²SCAN, HSE06, RPBE and PBEsol, all on that one structure, with a cutoff of 450 eV, real-space projectors, Gaussian smearing of 0.05 eV and a cube 13 Å wide, with the Coulomb kernel cut off. The PAW files are As_GW and H. Each energy is the difference of two self-consistent total energies, with and without the hole (ΔSCF). The hole is spherical and has no spin, and the rest of the core is frozen. The runs have no spin. The electron leaves the molecule. With a hole the bands' fillings are held, with few or no empty bands, so VASP's warnings of too few bands and of their order are expected. The energy is minimised until a step gains under 3 meV, or for at most 40 steps (twice, if those still gain over 30), in PBEsol from the ground state's orbitals, and then in each other functional from the last one's. That aims at the state which grows out of the ground state, though where the hole pulls an empty level down, electrons can drift into it. Charges are Bader's, from critic2, and count the hole's own. They're only a rough guide to a shift, since a hole makes its atom's basin swell, and the border between two atoms of one element moves easily.", "scale": "The calculation gives only differences, so each functional is made to match one measured line of each element, which no shift depends on: As 3d5/2 at 41.7 eV from the Fermi level in arsenic (as given by the X-Ray Data Booklet), with HSE06 made to match r²SCAN on AsH3 gas instead. ", "known_errors": "Our lab check was on free molecules. r²SCAN missed 90 measured shifts between two gases or two atoms of one by 0.14 eV on average, or 7% of their mean size (HSE06 by 0.16 eV, RPBE by 0.21 eV and PBEsol by 0.17 eV), and by 0.8 at most, and had the right sign in 86 of the 86 of 0.2 eV or more. That met our own marks. It didn't cover all of this molecule's elements. The scale of As is set in a metallic crystal, and carries over to other materials less well. On such scales r²SCAN's binding energies of gases were off from measurements by -0.1 to +0.1 eV for Sn, -1.2 to -0.3 eV for Ti, -1.1 to -0.3 eV for Cr, +0.3 to +0.4 eV for Fe and +0.2 to +0.9 eV for Co (at most 0.3%), and no other element was tested. A distance between such a line and another element's has that error too, and shifts between like compounds should be surer. On the molecules by which we chose the PAW files, r²SCAN's shifts differed on average from those of all-electron PySCF, whose whole core relaxes, by 0.07 eV for As (3%; 3 molecules; 0.03 eV in the final-state part alone). A line also depends on its structure: bonds 0.02 Å shorter moved one molecule's Hf 4f by 0.22 eV.", "second_code": "PySCF's runs here only serve as the reference for other gases' shifts.", "lines": [{"line": "As 3d5/2", "atom": "As1", "which_is": "As bonded to 3 H", "atoms_like_it_with_itself": 1, "bond_lengths_ang": {"H": [1.52, 1.52, 1.52]}, "binding_energy_eV": {"r²SCAN": 48.95, "HSE06": 48.95, "RPBE": 48.92, "PBEsol": 48.9}, "in_r²SCAN": {"bader_charge_without_and_with_the_hole_e": [0.7, 0.64]}}], "structure": {"about": "In Å. The atoms with lines are numbered.", "atoms": ["As1 0.00 0.00 0.00", "H -1.50 -0.05 0.18", "H 0.17 0.77 1.29", "H -0.10 1.28 -0.80"]}, "run_times": ["a molecule's ground state and core hole in PySCF, in r²SCAN (4 atoms): 34 s on 16 vCPUs (Intel Xeon)."]}